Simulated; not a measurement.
{"formula": "TaV2B6", "space_group": "P6/mmm", "property": "Bader charges", "method": {"name": "r²SCAN, with Bader's analysis of the density", "program": "our DFT code", "known_error": "In our tests on over 100 crystals, our DFT code's and VASP's mean charges of an element differed by 0.01 e in the median, and by about 0.3 e at most, in perchlorates, where our DFT code's match a calculation with all the electrons."}, "notes": ["A Bader charge is not an oxidation state: in a salt it's usually smaller, and in an alloy it also counts how the atoms share the space.", "Our own script averages the atoms' charges, and gives any maximum of the density on a bond between two like atoms of a non-metal or metalloid to those atoms.", "Electrons between the atoms, as in an electride, count as an atom's unless the density has a maximum there.", "The values leave out spin–orbit coupling."], "structure": {"cell": {"a": 5.24, "c": 3.133}, "sites": [["Ta", "1a", 0, 0, 0], ["V", "2c", "1/3", "2/3", 0], ["B", "6k", 0.3375, 0, 0.5]], "relaxed_in": "r²SCAN", "starting_structure": "a calculated one from the Alexandria database"}, "values": {"mean_charges_e": {"Ta": 1.58, "V": 1.3, "B": -0.7}, "mean_basin_volumes_Å3": {"Ta": 10.8, "V": 8.3, "B": 7.9}}, "ground_state": {"method": "r²SCAN", "program": "our DFT code", "energy_above_hull_meV_per_atom": 37, "magnetic_order": "none"}, "run_times": {"this_property": ["Our DFT code, r²SCAN single point with Bader charges (9 atoms, 1,600 k-points): 28 s on 4 vCPUs (Intel Xeon)."]}}